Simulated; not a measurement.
{"formula": "MgAg3Ga6", "space_group": "Cmc2_1", "property": "Bader charges", "method": {"name": "r²SCAN, with Bader's analysis of the density", "program": "our DFT code", "known_error": "In our tests on over 100 crystals, our DFT code's and VASP's mean charges of an element differed by 0.01 e in the median, and by about 0.3 e at most, in perchlorates, where our DFT code's match a calculation with all the electrons."}, "notes": ["Sites are numbered by element in the order of the structure's list, and are given only where an element's atoms differ by 0.05 e or more.", "A Bader charge is not an oxidation state: in a salt it's usually smaller, and in an alloy it also counts how the atoms share the space.", "Our own script averages the atoms' charges, and gives any maximum of the density on a bond between two like atoms of a non-metal or metalloid to those atoms.", "Electrons between the atoms, as in an electride, count as an atom's unless the density has a maximum there."], "structure": {"cell": {"a": 8.3, "b": 13.015, "c": 6.713}, "sites": [["Mg", "4a", 0, 0.1757, 0], ["Ag", "4a", 0, 0.3912, 0.0734], ["Ag", "8b", 0.1725, 0.122, 0.6486], ["Ga", "4a", 0, 0.0372, 0.325], ["Ga", "4a", 0, 0.2586, 0.4067], ["Ga", "8b", 0.1757, 0.4431, 0.4733], ["Ga", "8b", 0.2027, 0.3233, 0.7776]], "relaxed_in": "r²SCAN", "starting_structure": "a calculated one from the Alexandria database"}, "values": {"mean_charges_e": {"Mg": 1.55, "Ag": -0.44, "Ga": -0.04}, "charges_of_unlike_sites_e": {"Ga1": -0.16, "Ga2": -0.06, "Ga3": 0.07, "Ga4": -0.07}, "mean_basin_volumes_Å3": {"Mg": 6.6, "Ag": 20.1, "Ga": 19.1}}, "ground_state": {"method": "r²SCAN", "program": "our DFT code", "energy_above_hull_meV_per_atom": 100, "magnetic_order": "none"}, "run_times": {"this_property": ["Our DFT code, r²SCAN single point with Bader charges (20 atoms, 240 k-points): 57 s on 16 vCPUs (Intel Xeon)."]}}